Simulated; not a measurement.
{"formula": "CrFeB", "space_group": "I4/mcm", "property": "random alloy", "of": {"alloy": "(Cr1-xFex)2B", "x": 0.5}, "method": {"name": "r²SCAN on a special quasirandom cell of 60 atoms, at 0 K and without the entropy of mixing", "program": "The DFT code, and icet 4.0 for the arrangement", "known_error": "We have no test on such alloys, and in our tests on eight alloys of two metals, the mixing energy missed the measured or fitted one by 17 meV per atom on average, and by 48 in Cu–Au."}, "notes": ["In our tests on metals, r²SCAN made strong magnets' moments 14% too large on average, and gave moments to many that have no magnetic order, which can also shift a mixing energy.", "r²SCAN puts the magnetic metals Cr, Fe and Co too low in energy beside many of their compounds, so one that has been made can seem unstable, most of all where that element is among its competing phases. In our tests, the formation energies of CoSb, Co₂P, Zr₂Co, HfCo₂, FeGe, FeSi and Cr₃Si lay about 0.1 to 0.2 eV per atom above measured ones, but those of Pt's alloys with Cr or Fe (CrPt₃, FePt, FePt₃ and Fe₃Pt) lay about as far below."], "structure": {"cell": {"a": 5.104, "c": 4.232}, "sites": [[{"Cr": 0.5, "Fe": 0.5}, "8h", 0.166, 0.666, 0], ["B", "4a", 0, 0, 0.25]], "relaxed_in": "r²SCAN", "starting_structure": "one between the relaxed Cr2B and Fe2B, both begun in the structure of Cr2B, which is a measured one from the Crystallography Open Database"}, "values": {"mixing_energy_meV_per_atom": 65.7, "interaction_parameter_eV_per_shared_site": 0.394, "formation_energy_eV_per_atom": -0.164, "net_spin_moment_μB_per_atom": 0.71, "mean_sizes_of_spin_moments_in_atomic_spheres_μB": {"Fe": 2.24, "Cr": 0.42, "B": 0.06}, "density_g_per_cm3": 7.15, "volume_Å3_per_atom": 9.19, "volume_above_vegards_law_percent": 0.0}, "ground_state": {"method": "r²SCAN", "program": "dft", "energy_above_hull_meV_per_atom": 118}, "notes_on_the_results": {"notes": ["Among measured and predicted phases the hull is of CrB (I4_1/amd) and Fe, and lies 52 meV per atom below the end members in this structure, from which the mixing energy is taken.", "The mixing energy takes the end members on the cell's own k-points, and would be 65.5 meV per atom with them on their usual meshes. In our tests on small cells of metals, the k-points left errors of up to 4 meV per atom in the mixing energy.", "The cell's spins were started in the ferromagnetic order that was found for Fe2B. No other start was tried, so a lower state may exist, and a real alloy's spins may be disordered. The mixing energy is taken from each end member's own lowest state, which for Cr2B has no moments.", "Of its spins, 8 of the 15 on Cr ended against the net moment, and none had turned over.", "The structure is the supercell's average, in Cr2B's symmetry, and the atoms lie up to 0.09 Å from its sites. A learned potential took the relaxation's first steps, and DFT finished it.", "The formation energy is relative to ferromagnetic bcc Fe, antiferromagnetic bcc Cr and α-rhombohedral B.", "Another structure of this formula, one from OQMD in space group Ima2, lies 4 meV per atom below the crystal, which counts as a tie, and has nearly the same volume."]}, "run_times": {"this_property": ["r²SCAN single point, 19 runs: from 4 s (6 atoms, 9×9×9 k-mesh, light settings) to 26 s (6 atoms, 9×9×9 k-mesh, spin-polarised, light settings) on 4 vCPUs, summing to 3.1 min.", "r²SCAN relaxation, 4 runs: from 7 s (6 atoms, 9×9×9 k-mesh, 4 steps) to 64 s (6 atoms, 9×9×9 k-mesh, spin-polarised, 10 steps) on 4 vCPUs, summing to 1.8 min.", "r²SCAN relaxation, 2 runs (spin-polarised): 14 s (12 atoms, 300 k-points, 9 steps) and 28 s (6 atoms, 9×9×9 k-mesh, 13 steps) on 16 vCPUs (Intel Xeon).", "r²SCAN single point with band energies (6 atoms, 768 k-points, bands at 349 k-points): 6 s on 4 vCPUs (Intel Xeon 6975P-C).", "The learned potential PET-OMat, first guess at the structure, which DFT may not use (6 atoms): 11 s on 4 vCPUs (AMD EPYC).", "r²SCAN single point, 13 runs: from 8 s (6 atoms, 192 k-points, spin-polarised) to 24 s (6 atoms, 12×12×12 k-mesh, spin-polarised) on 4 vCPUs (Intel Xeon), summing to 3.2 min.", "r²SCAN single point, 5 runs: from 8 s (6 atoms, 1,800 k-points) to 15 min (60 atoms, 180 k-points, spin-polarised) on 16 vCPUs, summing to 17 min.", "r²SCAN relaxation, 5 runs (spin-polarised): from 6 s (6 atoms, 12×12×12 k-mesh, 6 steps) to 14 min (60 atoms, 75 k-points, 4 steps) on 16 vCPUs, summing to 15 min.", "r²SCAN single point with band energies (6 atoms, 12×12×12 k-mesh, bands at 349 k-points, spin-polarised): 10 s on 16 vCPUs (Intel Xeon).", "The learned potential PET-OMat, relaxations of the shaken end members, with the choice of their supercell (60 atoms): 33 s on 4 vCPUs (Intel Xeon).", "icet and the learned potential PET-OMat, search for a special quasirandom structure, and its relaxation to start DFT from (60 atoms): 35 s on 4 vCPUs (Intel Xeon).", "r²SCAN relaxation, unconverged (60 atoms, 75 k-points, spin-polarised, 6 steps): 32 min on 16 vCPUs (Intel Xeon).", "Together these used 18 vCPU-hours.", "Its runs, timed or not, include those on its pure end members."]}}